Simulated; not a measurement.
{"formula": "HgTiO3", "space_group": "R-3c", "property": "phonon spectrum", "method": {"name": "harmonic phonons by finite displacements in r²SCAN", "program": "Our DFT code for the forces and phonopy 4.13 for the interpolation, with our own scripts for the force constants and sums", "known_error": "In our tests of r²SCAN, 11 of 136 crystals with a measured structure had an imaginary mode, and in 7 crystals whose lowest mode was at 20i to 73i cm⁻¹, VASP's lay within 9 cm⁻¹ of it."}, "notes": ["The force constants are from frozen waves at 4 distinct wavevectors, on a superlattice that is at least 10 Å across.", "The LO–TO splitting is from Born charges and ε∞ found by perturbation theory in our DFT code with r²SCAN.", "The zone's boundary is listed only where a wave doubles the cell.", "The dispersion's lines are in the reciprocal axes of the conventional cell, and run from Γ up to the wave that doubles the primitive cell. A point with * is interpolated, which is least sure for the lowest branches, and can make a real mode imaginary. At ζ = 0 the longitudinal modes have their shift for that direction.", "A negative frequency is an imaginary one.", "Wavevectors q are in the reciprocal axes of the conventional cell.", "The values leave out spin–orbit coupling.", "The remaining notes are on the crystal's structure and ground state.", "The measured crystal that matches it was made under high pressure, and may be only metastable at normal pressure.", "A real form can lie above another if it is made at high pressure or temperature. DFT can also misrank two forms, as r²SCAN puts rutile above anatase, and hcp Co above bcc.", "The gap in r²SCAN is typically 20 to 30% too narrow, by our tests."], "caution": "Some of these results are doubtful; see the notes after them.", "values": {"has_imaginary_modes": true, "most_imaginary_frequency_cm-1": -160, "most_imaginary_at": "Γ", "highest_frequency_cm-1": 759, "optical_frequencies_at_gamma_cm-1": [-160, -95, -95, 67, 94, 95, 95, 126, 126, 141, 141, 242, 242, 352, 352, 364, 375, 383, 403, 428, 435, 435, 460, 460, 487, 487, 759], "frequencies_at_zone_boundary_cm-1": {"q = (0, 1/2, 1)": [-90, -57, -46, 57, 59, 69, 70, 85, 105, 161, 166, 206, 245, 259, 292, 298, 331, 340, 358, 378, 382, 384, 395, 446, 454, 457, 482, 518, 668, 721], "q = (1/2, 0, 1/2)": [50, 50, 62, 62, 74, 74, 177, 177, 193, 193, 239, 239, 262, 262, 271, 271, 294, 294, 326, 326, 383, 383, 430, 430, 467, 467, 488, 488, 714, 714], "q = (0, 0, 3/2)": [51, 51, 73, 73, 73, 73, 166, 166, 166, 166, 244, 244, 250, 250, 250, 250, 354, 354, 372, 372, 372, 372, 440, 440, 472, 472, 472, 472, 722, 722]}, "dispersion_cm-1": {"(ζ, 0, 0)": {"ζ = 0": [-160, -95, 0, 0, 0, 67, 94, 95, 95, 126, 126, 135, 141, 223, 242, 346, 352, 364, 375, 383, 403, 428, 435, 435, 460, 460, 461, 487, 674, 759], "ζ = 3/4*": [19, 51, 56, 63, 69, 84, 93, 164, 189, 199, 201, 204, 247, 254, 259, 296, 307, 324, 341, 365, 375, 405, 435, 445, 446, 474, 482, 490, 701, 725], "ζ = 3/2": [-90, -57, -46, 57, 59, 69, 70, 85, 105, 161, 166, 206, 245, 259, 292, 298, 331, 340, 358, 378, 382, 384, 395, 446, 454, 457, 482, 518, 668, 721]}, "(ζ, ζ, 0)": {"ζ = 0": [-160, -95, 0, 0, 0, 67, 94, 95, 95, 126, 126, 135, 141, 223, 242, 346, 352, 364, 375, 383, 403, 428, 435, 435, 460, 460, 461, 487, 674, 759], "ζ = 1/3*": [-42, 45, 55, 64, 68, 75, 79, 165, 185, 195, 197, 221, 227, 268, 283, 306, 315, 322, 324, 361, 368, 372, 415, 430, 452, 460, 493, 506, 704, 705], "ζ = 1/2": [-90, -57, -46, 57, 59, 69, 70, 85, 105, 161, 166, 206, 245, 259, 292, 298, 331, 340, 358, 378, 382, 384, 395, 446, 454, 457, 482, 518, 668, 721]}, "(0, 0, ζ)": {"ζ = 0": [-95, -95, 0, 0, 0, 67, 92, 95, 95, 126, 126, 141, 141, 242, 242, 352, 352, 364, 375, 383, 389, 403, 435, 435, 460, 460, 487, 487, 678, 759], "ζ = 3/4*": [46, 46, 56, 58, 77, 77, 107, 107, 147, 159, 159, 166, 166, 283, 283, 317, 324, 324, 353, 378, 422, 424, 425, 425, 460, 460, 485, 485, 690, 750], "ζ = 3/2": [51, 51, 73, 73, 73, 73, 166, 166, 166, 166, 244, 244, 250, 250, 250, 250, 354, 354, 372, 372, 372, 372, 440, 440, 472, 472, 472, 472, 722, 722]}}, "density_of_states": {"bin_width_cm-1": 40, "percent_of_modes": [2, 16, 4, 4, 9, 6, 6, 6, 9, 8, 7, 9, 6, 0, 0, 0, 0, 4, 2], "percent_imaginary": 2.4}, "mean_frequency_cm-1": null, "zero_point_energy_meV_per_atom": null, "vibrational_entropy_J_per_K_mol_atoms": null, "isochoric_heat_capacity_J_per_K_mol_atoms": null}, "structure": {"cell": {"a": 5.385, "c": 13.64}, "sites": [["Hg", "6a", 0, 0, 0.25], ["Ti", "6b", 0, 0, 0], ["O", "18e", 0.4166, 0, 0.25]], "relaxed_in": "r²SCAN", "starting_structure": "a measured one from the Crystallography Open Database"}, "ground_state": {"method": "r²SCAN", "program": "our DFT code", "energy_above_hull_meV_per_atom": 73, "magnetic_order": "none"}, "notes_on_the_results": {"notes": ["There are imaginary modes at 2 of the 4 wavevectors that were calculated. The lowest calculated mode is 160i cm⁻¹ at Γ. It has 57% of its kinetic energy on O and 43% on Ti, and moves the atoms mostly along c. O moves furthest. So the crystal would distort at 0 K, unless zero-point motion prevents it. Heat can make such a structure stable, which harmonic phonons can't show.", "The optical frequencies at Γ are without the shift of the longitudinal modes, which takes none above the highest.", "The sums over the modes don't count as values, since they need every mode to be real. With every imaginary mode, which is 2.4% of all, taken as a real one of the same size, the sums over the zone give a mean frequency of 289 cm⁻¹, a zero-point energy of 53.8 meV per atom, and at 298 K an entropy of 26.0 and a heat capacity of 20.6 J/(K·mol of atoms). The lowest gap in the spectrum runs from 518 to 668 cm⁻¹.", "The remaining notes are on the crystal's structure and ground state.", "Another structure of this formula, one built by analogy with a form of CdTiO₃, in space group R-3, lies 19 meV per atom below the crystal."]}, "run_times": {"this_property": ["Our DFT code, r²SCAN single point, 9 runs (10 atoms, 6×6×6 k-mesh): 8 to 27 s each on 4 vCPUs (AMD EPYC), summing to 3.1 min.", "Our DFT code, r²SCAN single point, 21 runs (20 atoms, 108 k-points): 11 to 19 s each on 16 vCPUs, summing to 5.5 min.", "Our DFT code, r²SCAN DFPT permittivity and Born charges with their ground state (10 atoms, 5×5×5 k-mesh, further k-points of its own for the field's response): 13 s on 16 vCPUs (AMD EPYC).", "phonopy, phonon spectrum and thermal properties from given force constants (10 atoms): 4 s on 4 vCPUs (AMD EPYC).", "phonopy, phonon density of states from given force constants (10 atoms): 2 s on 4 vCPUs (AMD EPYC).", "phonopy, phonon dispersion from given force constants (10 atoms): 2 s on 4 vCPUs (AMD EPYC).", "Together these used 1.7 vCPU-hours."]}}